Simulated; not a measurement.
{"formula": "RbAgB2Cl8", "space_group": "R-3", "property": "orbital make-up of the electronic states", "method": {"name": "r²SCAN+rVV10, with Löwdin's projections of the states", "program": "our DFT code", "known_error": "In our tests on 61 crystals, our DFT code and VASP agreed within 0.05 eV on a centre and 1 point on a share nine times in ten, but another choice of orbitals often changes a share by 10 to 60% of itself, and typically moves a centre by 0.1 eV, or by 0.3 for an early metal's d and 0.7 for a metal's p."}, "notes": ["Our DFT code projects the states on free atoms' orbitals, made orthogonal by Löwdin's method, and our own script averages over energy, so counts and shares are approximate.", "A shell's centre is the mean energy of the middle 80% of its filled states, over all its element's atoms, and its marks are the means around their 10% and 90% points. Its count includes its share of the bonds, so a formally empty shell has one too.", "Energies are from the valence-band top, and states are counted down to −12 eV, or −17 for Rb 4p, B 2p and Cl 3p. A shell may have gaps between its marks, so its centre is a mean and needn't be a level. Weight in a distant band can pull a mark far out, and the centre too.", "The shares of the highest filled and the lowest empty state are means over any states that are degenerate with them. Those within 0.3 eV can differ, since a flatter band nearby can outweigh that state.", "These states are calculated without spin–orbit coupling, which would split Rb 4p.", "The remaining notes are on the crystal's structure and ground state.", "r²SCAN+rVV10 puts Cu's and Ag's filled d levels too high, so such a compound's gap is typically 1 to 2 eV too narrow, and can close."], "caution": "Some of these results are doubtful; see the notes after them.", "values": {"filled_shells": {"Rb 4p": {"electrons_per_atom": 6.0, "centre_eV": -9.11, "lower_mark_eV": -9.1, "upper_mark_eV": -9.1}, "Ag 4d": {"electrons_per_atom": 9.9, "centre_eV": -1.47, "lower_mark_eV": -2.8, "upper_mark_eV": -0.2}, "B 2p": {"electrons_per_atom": 2.1, "centre_eV": null, "lower_mark_eV": null, "upper_mark_eV": -4.2}, "Cl 3p": {"electrons_per_atom": 5.3, "centre_eV": -2.53, "lower_mark_eV": -5.4, "upper_mark_eV": -0.8}}, "shares_within_0.3_eV_of_the_valence_band_top_percent": {"Cl 3p": 51, "Ag 4d": 47, "the rest": 2}, "shares_within_0.3_eV_of_the_conduction_band_bottom_percent": {"Cl 3p": 13, "B 2p": 10, "the rest": 77}, "shares_of_the_highest_filled_state_percent": {"Cl 3p": 55, "Ag 4d": 43, "the rest": 1}, "shares_of_the_lowest_empty_state_percent": {"Cl 3p": 9, "the rest": 91}}, "structure": {"cell": {"a": 6.014, "c": 26.305}, "sites": [["Rb", "3a", 0, 0, 0], ["Ag", "3b", 0, 0, 0.5], ["B", "6c", 0, 0, 0.2515], ["Cl", "6c", 0, 0, 0.3219], ["Cl", "18f", 0.0209, 0.303, 0.7716]], "relaxed_in": "r²SCAN+rVV10", "starting_structure": "a calculated one from the Alexandria database"}, "ground_state": {"method": "r²SCAN+rVV10", "program": "our DFT code", "energy_above_hull_meV_per_atom": 8, "magnetic_order": "none"}, "notes_on_the_results": {"notes": ["Part of B 2p lies far down, among the s bands, which pull its lower mark down to −15.0 eV, and can pull its centre too, which comes out at −8.25 eV, so neither is given as a value.", "The highest energy at which Rb 4p holds most of the states is −9.05 eV, and the next band begins 1.70 eV above that.", "The rest of the states lies in shells that aren't named, such as most elements' outer s, or in no orbital, as between the atoms. At the conduction-band bottom it is so large that the named shells are a poor description. Most metals' empty p shells aren't projected on, so their neighbours' counts and shares take in part of that weight."]}, "run_times": {"this_property": ["Our DFT code, r²SCAN+rVV10 single point with density of states (12 atoms, 5×5×5 k-mesh, 11×11×11 k-mesh for the density of states): 35 s on 16 vCPUs (Intel Xeon)."]}}